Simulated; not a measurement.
{"formula": "YTaFe", "space_group": "P4/nmm", "property": "magnetocrystalline anisotropy and orbital moments", "method": {"name": "r²SCAN with spin–orbit coupling, in the projected form, by second variation, summed by tetrahedra", "program": "dft", "known_error": "On 20 ferromagnetic metals in our tests, given their measured structures and orders, it had the measured easy direction for 16 and the anisotropy constant within a factor of two for 10, but another order can reverse its sign. r²SCAN has no unique form for spins that can tilt. On 60 random magnets with small cells, in the DFT code but with smearing, older PAW data and coarser k-meshes, the spin–orbit part in its multicollinear form, which we trust less, differed from the projected form's by a median of 21%, and had the other sign for 6. In the projected form, second variation came within 10% of self-consistent runs for 56 of the 58 of those that had both."}, "notes": ["In the calculated order, spins are opposed in all of the Fe–Fe pairs at 3.95 Å and in none at 4.36 Å. The real crystal's pattern can be another.", "With so heavy an element, second variation can be a third off a self-consistent result.", "The anisotropy is for 0 K, and includes the dipolar energy. We haven't tested the orbital moments against measurements.", "The remaining notes are on the crystal's structure and ground state.", "r²SCAN puts the magnetic metals Cr, Fe and Co too low in energy beside many of their compounds, so one that has been made can seem unstable, most of all where that element is among its competing phases.", "r²SCAN can give a metal moments that are too large, or that the real one lacks, and can choose the wrong order."], "structure": {"origin_choice": 2, "cell": {"a": 4.356, "c": 6.386}, "sites": [["Y", "2c", 0.25, 0.25, 0.3625], ["Ta", "2a", 0.75, 0.25, 0], ["Fe", "2c", 0.25, 0.25, 0.8059]], "relaxed_in": "r²SCAN", "starting_structure": "a calculated one from the Alexandria database"}, "values": {"anisotropy_constant_MJ_per_m3": -0.49, "anisotropy_energy_meV_per_magnetic_atom": -0.19, "easy_plane_at_right_angles_to": "c", "direction_is_clear_of_the_k_point_error": true, "orbital_moments_μB": {"spins along c": {"Y": 0.0, "Fe": 0.047}, "spins along a": {"Y": -0.017, "Fe": 0.033}}}, "ground_state": {"method": "r²SCAN", "program": "dft", "energy_above_hull_meV_per_atom": 179, "magnetic_order": "antiferromagnetic"}, "notes_on_the_results": {"notes": ["Spin–orbit coupling is added to the collinear state by second variation. In r²SCAN the spin moments within atomic spheres are Y ±0.10, Fe ±1.45 μB.", "The spins lie in the plane at right angles to c. Along c they cost 0.185 meV per magnetic atom more, so K = −0.49 MJ/m³, to within about 0.07 from the k-points and how they are summed.", "In meV per magnetic atom, the energy along a less that along c is made of −0.169 from spin–orbit coupling in second variation with smearing, −0.020 from removing the smearing and +0.004 from the dipolar fields between the atoms (without a sample's shape). Half the change in each element's spin–orbit energy is Y −0.010, Ta −0.193, Fe −0.007. That splits what two elements cause together equally between them, and would add up to the first part if second order were exact.", "Orbital moments are means over a site's atoms, projected on orthogonalised (Löwdin) atomic orbitals, in second variation, and positive where parallel to the atom's spin.", "The dipolar part is summed over the spin density of the run without spin–orbit coupling. It leaves out each atom's field on itself, taking an atom to be all the points that lie nearest to it. With touching spheres as the atoms, it would be +0.006 meV per magnetic atom, in place of +0.004.", "In its projected form, r²SCAN sees the spin density only along the direction that is being tested, so a tilt of the spins away from that direction has no exchange field.", "The finest k-mesh has 11,664 points. The directions' energies are summed on it by tetrahedra, which have no smearing but converge more slowly with the k-mesh. The density, the spin and orbital moments and the elements' shares have a Gaussian smearing of 0.1 eV. The PAW data and the cutoff, of 561 eV, are the defaults of the DFT code."]}, "run_times": {"this_property": ["r²SCAN single point (6 atoms, 432 k-points, spin-polarised): 75 s on 4 vCPUs (Intel Xeon).", "NumPy and SciPy, dipolar sum over the spin density: 7 s on 4 vCPUs (Intel Xeon).", "r²SCAN single point with force-theorem magnetic anisotropy, continued from the converged state, 2 runs (6 atoms, 432 k-points, spin-polarised): 9.0 min (3,456-point k-mesh for the non-self-consistent bands) and 20 min (11,664-point k-mesh for the non-self-consistent bands) on 4 vCPUs (Intel Xeon).", "Together these used 2.0 vCPU-hours."]}}